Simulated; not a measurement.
{"formula": "YPd4CuAl2", "space_group": "R-3m", "property": "plasma frequency and Fermi velocity", "method": {"name": "r²SCAN", "program": "The DFT code and BoltzTraP2 26.3.1", "known_error": "In our tests on 28 metals, its plasma frequencies missed the measured ones by 13% in the median and were mostly too high, most of all in the magnets Fe and FeSn, at 1.7 and 2.6 times the measured."}, "notes": ["BoltzTraP2 interpolated the bands from 3266 irreducible k-points. The sums over the Fermi surface are at 300 K, without spin–orbit coupling. The plasma frequency is Drude's, unscreened. All electrons are taken to have one mean free path λ, which isn't calculated. Correlations that make electrons heavier are left out."], "values": {"plasma_frequency_eV": 5.43, "rms_fermi_velocity_1e5_m_per_s": 6.06, "resistivity_times_mean_free_path_1e-16_ohm_m2": 10.9, "lowest_plasma_frequency_eV": 4.38, "highest_plasma_frequency_eV": 5.89, "resistivity_times_mean_free_path_along_best_axis_1e-16_ohm_m2": 9.77, "resistivity_times_mean_free_path_along_worst_axis_1e-16_ohm_m2": 14.2}, "structure": {"cell": {"a": 4.279, "c": 24.623}, "sites": [["Y", "3a", 0, 0, 0], ["Pd", "6c", 0, 0, 0.1289], ["Pd", "6c", 0, 0, 0.3992], ["Cu", "3b", 0, 0, 0.5], ["Al", "6c", 0, 0, 0.2362]], "relaxed_in": "r²SCAN", "starting_structure": "a calculated one from the Alexandria database"}, "ground_state": {"method": "r²SCAN", "program": "dft", "energy_above_hull_meV_per_atom": 97, "magnetic_order": "none"}, "notes_on_the_results": {"notes": ["The plasma frequency is 5.89 eV in the ab plane and 4.38 along c, with a root mean square of 5.43. On their own k-mesh, these sums have 0.50 states per eV and atom at the Fermi level.", "The resistivity times λ is 9.77 × 10⁻¹⁶ Ω m² in the ab plane and 14.2 along c, with a harmonic mean of 10.9."]}, "run_times": {"this_property": ["r²SCAN single point with band energies, 2 runs (8 atoms, 392 k-points): 21 s (bands at 66 k-points) and 32 s (bands at 169 k-points) on 4 vCPUs (Intel Xeon).", "r²SCAN single point with band energies, 9 runs (8 atoms, 392 k-points): from 8 s (bands at 320 k-points) to 29 s (bands at 1,089 k-points) on 16 vCPUs, summing to 2.3 min.", "BoltzTraP2, band interpolation and Boltzmann transport, 4 runs (8 atoms, 4 bands): from 8 s (169 irreducible k-points) to 16 s (1,248 irreducible k-points) on 4 vCPUs (Intel Xeon), summing to 42 s.", "BoltzTraP2, band interpolation and Boltzmann transport (8 atoms, 4 bands, 3,266 irreducible k-points): 38 s on 32 vCPUs (AMD EPYC).", "Together these used 64 vCPU-minutes."]}}